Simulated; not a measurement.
{"film": "amorphous In–Zn oxide (In:Zn = 1:3)", "defect": "one added H", "method": "Plane-wave PAW DFT in VASP 6.6.1, with the potentials In_d, Ga_d_GW, Zn, O and H, at 450 eV, in a periodic amorphous cell of about 72 metal atoms, made self-consistent at the one k-point (¼, ¼, ¼). Each run begins with a rough one in PBEsol, which in a charged cell gives a BRMIX warning, as it starts from neutral atoms. Every run is a single point at a structure that r²SCAN relaxed in our DFT code, in a cell that a learned potential had quenched. A defect's structure is a minimum from a search about one site. It needn't be the lowest there, nor its charge the stable one. The cell has one defect for about 100 O, and a uniform background cancels any charge. Its O are matched to the perfect film's by the least movement, which also names any vacant site, and a distance from the defect is from the nearest of that site and its H. r²SCAN and LAK are meta-GGAs, and HSE06 is a screened hybrid. A shift is a core electron's binding energy, as XPS sees it, less its element's mean in the perfect cell. An initial-state shift has no hole, and is that of the depth of r²SCAN's 1s level, for the metals too. A shift with the hole comes from the cost in total energy of taking an electron from one atom's O 1s, In 3d, Ga 2p or Zn 2p shell and out of the cell, while the valence electrons relax, without spin, and the atoms and the other core electrons are held. That cost less the 1s level's depth is set against its mean over eight O, or two atoms of that metal, drawn at random from the perfect cell, and the difference is added to the initial-state shift. A defect's cell is aligned with the perfect one on the levels of the half of the atoms that lie furthest from the defect. The atoms described are any hydroxyl's O, the nearest metal to any H on metal and, where electrons are trapped, the nearby metal or pair of metals whose spheres gain most s electrons in r²SCAN. Beside an H, those must also match the metals that hold the electrons in our DFT code. If that leaves no O or no metal, the most changed one is added, which is that within 4 Å whose 1s level the defect moves most, up or down. In, Ga and Zn count as bonded to O within 2.65, 2.35 and 2.5 Å, and to H within 2.45, 2.2 and 2.25, and H to O within 1.3.", "film's_making": "The film is modelled by 7 cubic, periodic and stoichiometric cells of 153 atoms, with no surface and no hydrogen of their own. A learned potential cooled each from a melt, at 30 K/ps from 1,900 to 700 K, at no pressure. Most compositions were cooled more slowly, but those like this one then tend to crystallise. 3 more of this film's cells were dropped for beginning to crystallise. r²SCAN relaxed the cells to zero pressure, though a cube keeps a shear stress of about 1 GPa, and aged them: it put a vacancy (neutral, and +2) or a proton at each O, or a hydride beside each metal atom, relaxed, undid that and relaxed again, and kept any form that was over 0.04 eV lower with no O–O or metal–metal bond. A wider search can still find lower ones. A sputtered or ALD film isn't made so, and its structure may differ.", "known_errors": "An initial-state shift can have the wrong sign beside a defect: in our first 450 or so defects, r²SCAN's hole added 0.4 to 1.0 eV at a hydroxyl, and took 0.3 to 1.0 eV from a metal with trapped electrons, 0.2 ± 0.1 from a hydride's metal and 0.1 ± 0.2 from an O beside a vacancy. Beside a charged defect that was alone, with no free carriers, the shifts would be roughly 0.2 eV higher for each positive charge and lower for each negative one, which can be 100% of them, and that isn't added. The few drawn atoms leave the zero of the shifts with a hole unsure by about 0.04 eV, or 8% of a shift of 0.5 eV. In five defects' cells, a cutoff of 600 eV or four k-points moved r²SCAN's shifts by at most 0.01 eV, or 2% of their mean size. Between gases, such shifts were within about 5% of those of PySCF with all electrons, though each metal had only two or three gases. No larger cell was tried, and no second code has repeated a film.", "lab_check": "Against hydroxyls' measured O 1s shifts in eight crystalline hydroxides and oxyhydroxides, r²SCAN's were 14% (0.16 eV) off on average, mostly too small, which passes our bar of 25%. LAK's and HSE06's were 12% off. In amorphous InGaZnO₄, ZnGa₂O₄ and ZnAl₂O₄, seven separations of O 1s from a metal's line, less the same in that metal's own oxide, were 92% (0.23 eV) off in r²SCAN, which misses that bar, though the sources themselves scatter by 0.1 to 0.3 eV. The shifts of metal–metal bonds in GaSe and InSe had the right sign and were 33% too small, but are too few for a test. No shift at a vacancy or a hydride was checked.", "series": "XPS shifts: added H atoms in amorphous In–Zn oxide (In:Zn = 1:3)", "cell": {"name": "cell 5, site 72", "atoms_with_no_defect": "In18 Zn54 O81", "side_Å": 12.4, "film's_density_g/cm³": 6.03}, "charge": "−1", "hydrogen_is": "a hydroxyl", "atoms_within_4_Å_of_the_defect_or_described_below,_by_their_numbers_in_this_cell,_xyz_in_Å": "H 153: 0.00 0.00 0.00; O 127: -0.58 0.70 -0.33; O 143: 1.37 -1.27 0.87; Zn 50: -0.30 1.27 -2.14; O 73: -1.93 -1.66 0.29; Zn 25: -2.60 0.17 0.09; O 120: 0.43 1.77 1.92; Zn 42: 1.48 0.20 2.22; Zn 23: 2.00 -1.14 -1.37; In 10: -0.09 -2.77 0.74; Zn 37: 0.60 2.84 0.26; O 147: -1.43 -0.33 -2.74; Zn 52: -1.48 1.67 2.19; Zn 35: -1.90 -1.93 -1.64; In 3: 3.08 1.05 -0.80; O 72: -0.62 3.21 -1.23; O 80: -2.84 2.00 0.79; O 142: 1.13 -1.56 -3.03; O 106: -0.59 -3.44 -1.28; O 104: -2.25 0.12 3.04; O 75: 2.60 2.98 -0.38", "about_this_form": ["In r²SCAN this form's highest filled level lies over the conduction edge or within 0.3 eV of it, so in a larger cell the band may take its electrons.", "Its H is bonded as at charge +1, and metals nearby trap the two further electrons. Except in Ga-rich films with no In, such forms nearly always lie over their site's form at +1 in HSE06, even with the Fermi level at the conduction edge.", "The film doesn't go back once this defect is undone, so its changes include a lasting rearrangement."], "atoms": [{"line": "O 1s of atom 127", "is": "a hydroxyl's O", "neighbours_(and_how_many_O_each_metal_has)": "Zn at 1.92 Å (4 O), Zn at 2.13 Å (4 O); H at 0.967 Å", "from_the_defect_Å": 0.97, "in_the_perfect_film": "Zn at 1.93 Å (4 O), Zn at 1.94 Å (4 O), In at 2.03 Å (4 O)", "moved_from_there_Å": 1.99, "initial-state_shift_in_r²SCAN_eV": -0.09, "of_which_the_change_from_the_perfect_film_eV": 0.15, "shift_with_the_hole_eV": {"r²SCAN": 0.57, "LAK": 0.67, "HSE06": 0.55}}, {"line": "In 3d of atom 3", "is": "a metal with a share of the trapped electrons", "neighbours": "O at 2.03, 2.17 and 2.18 Å; nearest metal Zn at 2.51 Å", "from_the_defect_Å": 3.35, "in_the_perfect_film": "O at 2.01, 2.03, 2.06 and 2.10 Å; nearest metal Zn at 2.88 Å", "moved_from_there_Å": 0.22, "s_electrons_gained_in_r²SCAN": 0.18, "initial-state_shift_in_r²SCAN_eV": 0.08, "of_which_the_change_from_the_perfect_film_eV": -0.17, "shift_with_the_hole_eV": {"r²SCAN": -0.46, "LAK": -0.5, "HSE06": -0.52}}, {"line": "Zn 2p of atom 23", "is": "a metal with a share of the trapped electrons", "neighbours": "O at 1.92, 1.95 and 2.33 Å; nearest metal In at 2.51 Å", "from_the_defect_Å": 2.68, "in_the_perfect_film": "O at 1.93, 1.95, 1.96 and 2.26 Å; nearest metal In at 2.88 Å", "moved_from_there_Å": 0.3, "s_electrons_gained_in_r²SCAN": 0.07, "initial-state_shift_in_r²SCAN_eV": 0.84, "of_which_the_change_from_the_perfect_film_eV": 0.55, "shift_with_the_hole_eV": {"r²SCAN": 0.23, "LAK": 0.16, "HSE06": 0.2}}], "other_atoms_within_4_Å": {"columns": "the atom (and its neighbours), its distance from the defect in Å, its initial-state shift in r²SCAN, and the change in that from the perfect film, in eV", "rows": ["O 143 (In2Zn2) 2.06 0.17 0.21", "Zn 50 (4 O) 2.51 0.31 0.51", "O 73 (In2Zn2) 2.56 -0.32 -0.03", "Zn 25 (4 O) 2.61 -0.05 -0.08", "O 120 (Zn4) 2.65 -0.47 -0.10", "Zn 42 (4 O) 2.67 -0.36 0.11", "In 10 (5 O) 2.87 0.07 0.00", "Zn 37 (4 O) 2.92 -0.13 0.18", "O 147 (Zn4) 3.11 -0.04 -0.28", "Zn 52 (4 O) 3.12 -0.28 0.05", "Zn 35 (4 O) 3.17 -0.10 0.01", "O 72 (Zn4) 3.49 -0.01 -0.22", "O 80 (InZn3) 3.56 -0.18 -0.15", "O 142 (Zn4) 3.59 0.04 0.02", "O 106 (In2Zn2) 3.71 0.10 -0.07", "O 104 (In2Zn) 3.79 -0.28 0.00", "O 75 (InZn3) 3.98 0.02 0.08"]}, "initial-state_shifts_in_r²SCAN_of_the_cell's_80_O_other_than_a_hydroxyl's": {"mean_change_from_the_perfect_film_of_the_10_within_4_Å_eV": -0.06, "greatest_eV": {"here": 0.86, "at_the_same_sites_in_the_perfect_film": 0.92}, "number_over_+0.8_eV": {"here": 1, "at_the_same_sites_in_the_perfect_film": 1}}, "rough_addition_to_the_shifts_beside_the_defect_if_it_were_alone,_with_no_background_or_free_carriers,_as_a_point_charge_in_the_film's_calculated_static_permittivity_eV": -0.21, "mean_seconds_for_one_hole_on_16_vCPUs,_with_the_last_two_starting_from_r²SCAN's_orbitals": {"the start in PBEsol": 191, "r²SCAN": 357, "LAK": 504, "HSE06": 2086}, "run_times": ["r²SCAN ground state, with core levels and field gradients, in VASP, 2 runs (153 to 154 atoms): 571 to 585 s each on 16 vCPUs (AMD EPYC, Intel Xeon).", "single points with a core hole in r²SCAN, then LAK, then HSE06, in VASP, 3 runs (154 atoms): 2,355 to 3,680 s each on 16 vCPUs (AMD EPYC, Intel Xeon).", "LAK ground state, with core levels and field gradients, in VASP (154 atoms): 474 s on 16 vCPUs (AMD EPYC).", "HSE06 ground state, with core levels and field gradients, in VASP (154 atoms): 2,555 s on 16 vCPUs (AMD EPYC)."]}